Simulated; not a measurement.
{"title": "Selective deposition: AlEt₃ [triethylaluminium] on a layer of the inhibitor SiMe₃(NMe₂) [(dimethylamino)trimethylsilane] on methylated amorphous SiO₂ (a model of SiOCH), with 2.8 Si–CH₃ and 1.4 OH per nm²", "layer": {"each_molecule_binds_by": "SiMe₃(NMe₂) + H* → SiC₃H₉* + C₂H₇N", "molecules_in_the_full_cell": 1, "molecules_per_nm2": 0.7, "note": "The layer is taken as given here, whether or not it would form and last at a process's temperature."}, "notation": "A star marks what is bound to the surface, and an inhibitor's group is written as its formula in square brackets.", "series": [{"series": "Selective deposition: AlEt₃ [triethylaluminium] on a layer of SiMe₃(NMe₂) [(dimethylamino)trimethylsilane] on each surface", "what_changes": "the surface"}, {"series": "Selective deposition: each precursor on a layer of SiMe₃(NMe₂) [(dimethylamino)trimethylsilane] on methylated amorphous SiO₂ (a model of SiOCH), with 2.8 Si–CH₃ and 1.4 OH per nm²", "what_changes": "the precursor"}, {"series": "Selective deposition: AlEt₃ [triethylaluminium] on a layer of each inhibitor on methylated amorphous SiO₂ (a model of SiOCH), with 2.8 Si–CH₃ and 1.4 OH per nm²", "what_changes": "the inhibitor"}], "method": {"slab": "The slab was cut from a glass that the learned potential PET-MAD-S 1.6 quenched from the melt, and that r²SCAN+rVV10 relaxed to zero stress. Its lower part is held, and the cut bonds there are capped with H or OH. That potential chose which silanols to condense, and CH₃ then took the place of four of the six OH that were left. One OH lies in the open, and the other is sheltered, on a Si that also bears a CH₃. r²SCAN+rVV10 relaxed that, and found none of a learned potential's annealed forms lower. Learned potentials proposed the layer's packing. For this record DFT relaxed all but the 34 held atoms of the slab's 121 (Si₃₀C₇H₂₈O₅₆), in a periodic cell of 12.05 by 12.04 Å at 91° (1.45 nm²) that is 27.5 Å high.", "dft": "Plane-wave PAW DFT, with a cutoff of 540 eV (around which the plane waves fade out), the Γ point alone, Gaussian smearing of 0.01 eV and a dipole correction. Each gas is one molecule in a box, at the same cutoff. Structures were converged on r²SCAN+rVV10's own forces, to 0.05 eV/Å, or at worst 0.1, unless a doubt says otherwise, by our optimiser, in which a learned potential only chooses the next point. Each energy is then a single point with a search for lower electronic states, magnetic ones included. The values in HSE06-D3(BJ), optB88-vdW, rev-vdW-DF2 and ωB97M-V are such single points on r²SCAN+rVV10's structures, and not those methods' own minima or saddles.", "search": "The structures were proposed by the potential PET-MAD (PET-MAD-S 1.6, learned from r²SCAN without spin), with D3(BJ) added. For binding, the whole precursor was dropped on the layer from up to 32 starts, and the lowest were briefly annealed with the layer. A reaction's own start counts as bound too, unless the potential's way in to it has a hump that would hinder it. A lower start behind such a hump is noted, or listed as a reaction if it binds by over 1.8 eV. Each search's energies count from the lowest, in DFT, of a few forms of the layer alone, among them any lower one that it had itself made. These reactions were searched, unless a note says otherwise: the sort that is fastest on the clean face and up to two others, at the roomiest places that the layer leaves, and the likeliest of a few sorts of attack on the inhibitor. For each, the precursor was lowered into the layer from up to 32 starts, held with its bonds half made, and annealed. The lowest structures were climbed to saddles, or scanned along those bonds. Where the top was low, the precursor was also drawn back out by stages, to look for a higher point on its way in. DFT then converged the best path's top and its products, but didn't follow the path between them. A saddle has a negative curvature in DFT along the reacting bonds, and may have soft unstable motions besides. Where none was reached, the top is a structure that springs held, without the springs' energy, which can lie above or below the true saddle. Where the way in has a top too, the values are for the one whose free energy at 500 K is estimated to be higher, and each rate takes whichever is higher by its own method and temperature. A second learned potential also annealed some of the best structures, and its structure is used where DFT found that clearly lower. A lower pose or path, or another reaction altogether, may exist.", "states": "All of these are r²SCAN+rVV10's, unless a key names another method. An atom's number is its place in the cell, and a bonded neighbour is any atom within about 1.3 times the sum of the covalent radii, which at a saddle can be a mere contact. Energies count from the surface before the step, with any arriving gas far away. A slab's gap and edges are those of the whole thin slab at its k-points, surface states and underside included, so they aren't the material's own. The dipole is the whole cell's, and is positive where its positive end is on top. The room above a site is the mean distance to the inhibitors' nearest heavy atom from points 1.5, 3 and 4.5 Å above it, each counted up to 6 Å. Positions are those of the precursor and the atoms that hold it, with the vacuum along +z.", "rates": "Rates are by transition-state theory, from each named method's energies on r²SCAN+rVV10's structures, with a value for each temperature. The spread is the range of the methods' logarithms. rev-vdW-DF2 and optB88-vdW are close kin, so their agreement shows little. Gases are ideal, with their translation, rigid rotation, symmetry number and spin. Calculated vibrations are r²SCAN+rVV10's harmonic ones, of the whole molecule and of the surface's light atoms that it engages. A small imaginary one counts as real, and any under 50 cm⁻¹ is raised to that. Estimated vibrations come from a rule of ours, which turns a gas's rigid motions into soft vibrations and is fitted to calculated ones, so their prefactors are only typical ones. On 919 calculated states, most of them outside that fit, it misses the free energy's thermal part by 12% on average (about 13-fold in a rate at 280 °C), and by far more with bulky ligands, so it's shifted to match a like calculated state where there is one. For a bulky precursor that is bonded or reacting on an insulator's layer, that shift instead comes from fits of ours to how tightly its structure is held, made on about 4,000 calculated states. With each face left out in turn, they miss those states' thermal part by 5% on average (about threefold in a rate at 250 °C). They're less sure in the most crowded states, and at a top that is no saddle. Every site is taken to cover 0.2 nm², to match the calculated one, to ignore its neighbours and to trap each molecule that strikes it while it's empty. Desorption follows from that by detailed balance. “At once” marks a constant over kT/h, about 10¹³ s⁻¹, where this theory fails and no spread is given. A reaction's rate is how fast an unreacted site is converted for good, if that were its only reaction. A product can fall back until its by-product leaves, or until a further step uses it up, which is assumed to take a second. Only the time that a site spends unreacted is counted, so a rate can exceed that step's. The rate includes the wait for a molecule, so it can't exceed the collisions, and methods that all reach that limit may still differ on the barrier. Tunnelling, other conformers and a weakly bound molecule's free gliding are left out, so the spread isn't the whole error. These are single steps on an ideal face, and not rates of growth."}, "known_errors": ["This method's transition states missed our check against measurements: r²SCAN+rVV10 put 18 of 19, mostly of small molecules on silicon and metals, lower against the gas than experiments do, and was off by 0.38 eV on average (76% of their mean size, or 3.7 decades in a rate at 250 °C), and rev-vdW-DF2 by 0.30 eV (59%). A second check judged r²SCAN+rVV10's mean errors by pass marks that we fixed beforehand. Its measurements are mostly of small molecules, and its desorptions mostly of weakly bound ones, near 200 K. The 55 free-energy barriers to desorption from metals were 22% off, mostly too high, which passes, but is no better than guessing one value for all (rev-vdW-DF2 was 30% off, mostly too low, and misses). Without Au and Ag r²SCAN+rVV10's error is 32%, which would miss. The 31 on bare oxides and graphite were 18% off, which passes (rev-vdW-DF2 was 29% off, and misses). The 20 prefactors of desorption were 1.5 decades off, mostly too high, which only just passes, but is no better than guessing one value for all. The 16 free-energy barriers to a first reaction on metals were 26% off, mostly too low, which misses (rev-vdW-DF2 was 26% off, mostly too low, and misses). The 14 free-energy barriers to a layer's decomposition on metals were 51% off, mostly too high, which misses, and is no better than guessing one value for all (rev-vdW-DF2 was 50% off, and misses). The worst was four times too high, in a perfect layer that left its fragments no free site, and 3 more layers gave no value. The 10 chances that a precursor reacts at a collision were 4.2 decades off, too high in 8, which misses, and is no better than guessing one value for all (rev-vdW-DF2 was 4.0 decades off, too high in 8, and misses). About half of those references are our estimates from the dose that saturates a face, whereas the calculation is for its best site. The 12 chances that H₂ or CH₄ reacts at a collision with a metal were 1.6 decades off, too high in 12, which passes (rev-vdW-DF2 was 1.0 decades off, too high in 10, and passes). The 43 full layers' densities were 27% off, which misses. On metals the outcome was right for 42 of 43 molecules that react on heating, and 18 of 27 that leave whole, which misses. Another 5 of its slowest cases hadn't ended. No rate was checked for a precursor of Mo, Ru or Hf, on a native oxide, or for any precursor on a layer.", "The layer is one packing in a small periodic cell, on an ideal slab, and a missing molecule repeats in every cell. A real layer has a range of gaps, and boundaries and dirt, and can spread aside to make room. A co-reactant can also change it, as by hydrolysing a silane's remaining ligands. So these numbers don't say whether a real film grows. No barrier in a layer has been checked against a measurement.", "Forty cases on layers were searched again, from another seed and with twice the effort. In r²SCAN+rVV10, 76 bound states moved by 0.06 eV on average (5% of the binding), and three were lower by 0.2 to 0.9 eV. 126 reactions' tops moved by 0.15 eV (13% of their mean distance from the gas's level): 12 were lower by 0.2 to 1.3 eV, and 14 higher by 0.2 to 1.0. So the fastest rate at 250 °C moved over a hundredfold on 17 of 75 faces. Both searches share their potentials and their rules for sites, and can miss the same path.", "Outside the rates, energies are electronic ones, extrapolated to no smearing, with no zero-point, thermal or entropy terms and no spin–orbit coupling. They hold for this slab and coverage, and the slab's size wasn't varied for this case.", "These are calculated steps on ideal slabs, and no forecast of whether or where a film grows, even where the methods agree. A rule that we built on such steps called 22 of 50 published cases of selective deposition rightly (44%), where always saying “no selectivity” gets 25.", "The SiOCH slab may not be in its lowest form. "], "doubts": ["This is one patch of 1.5 nm² of one glass, whose sites differ from each other and from other patches'. It has strained small rings, and hollows about 5 Å deep. Its methyls are all on top, where a real low-k film also has them inside, and often pores."], "on_the_full_layer": {"the_layer_alone": {"room_above_the_roomiest_site_Å": 6.0, "gap_eV": {"r²SCAN+rVV10": 5.81, "HSE06-D3(BJ)": 6.68}, "band_edges_from_the_vacuum_eV": {"r²SCAN+rVV10": {"highest_filled": -7.05, "lowest_empty": -1.24}, "HSE06-D3(BJ)": {"highest_filled": -7.72, "lowest_empty": -1.04}}, "dipole_e_Å": 0.0}, "binding": {"value": {"quantity": "adsorption energy of the whole precursor, which is negative where it binds", "eV": {"r²SCAN+rVV10": -0.82, "HSE06-D3(BJ)": -0.82, "optB88-vdW": -0.92, "rev-vdW-DF2": -0.66, "ωB97M-V": -0.91}, "agreement": "The slab's 5 methods with dispersion agree on the sign, and span 0.26 eV, or 32% of r²SCAN+rVV10's value."}, "held_by": "bonding of its Al to the face's O", "shortest_distances_Å": {"its Al to the face's O": 2.11}, "height_of_its_Al_above_the_undisturbed_layer's_highest_heavy_atom_Å": -1.3, "bader_charge_of_the_bound_molecule_e": 0.03}, "reactions": [{"sort": "exchange of its Et with the face's O–H", "equation": "O–H* + AlEt₃ → O–AlEt₂* + C₂H₆"}, {"sort": "an attack across the Si–O bond that anchors the inhibitor", "equation": "O–[C₃H₉Si]* + AlEt₃ → O–AlEt₂* + [C₃H₉Si]Et", "outcome": "DFT converged a saddle, which in the learned potential leads from the whole precursor to the products. On the way in between the inhibitors, the potential found no hump that lay above both its own top of the reaction and a level 1.1 eV under the gas.", "values": [{"quantity": "energy of the saddle, from the layer and the gas apart", "eV": {"r²SCAN+rVV10": 0.76, "HSE06-D3(BJ)": 0.8, "optB88-vdW": 0.67, "rev-vdW-DF2": 0.9, "ωB97M-V": 0.71}, "agreement": "The slab's 5 methods with dispersion agree on the sign, and span 0.23 eV, or 30% of r²SCAN+rVV10's value."}, {"quantity": "barrier, from the bound precursor to the saddle", "eV": {"r²SCAN+rVV10": 1.59, "HSE06-D3(BJ)": 1.62, "optB88-vdW": 1.59, "rev-vdW-DF2": 1.57, "ωB97M-V": 1.61}, "agreement": "The slab's 5 methods with dispersion span 0.05 eV, or 3% of r²SCAN+rVV10's value."}, {"quantity": "reaction energy with all the products on the surface, from the layer and the gas apart", "eV": {"r²SCAN+rVV10": -1.05, "HSE06-D3(BJ)": -1.14, "optB88-vdW": -1.27, "rev-vdW-DF2": -1.01, "ωB97M-V": -1.1}, "agreement": "The slab's 5 methods with dispersion agree on the sign, and span 0.26 eV, or 25% of r²SCAN+rVV10's value."}, {"quantity": "reaction energy with its last product in the gas, from the layer and the gas apart", "eV": {"r²SCAN+rVV10": -0.68, "HSE06-D3(BJ)": -0.67, "optB88-vdW": -0.74, "rev-vdW-DF2": -0.7, "ωB97M-V": -0.67}, "agreement": "The slab's 5 methods with dispersion agree on the sign, and span 0.07 eV, or 10% of r²SCAN+rVV10's value."}], "states": [{"state": "the reaction's top", "energy_eV": 0.76, "lengths_Å": {"Si109–C124": 2.53, "Al122–O106": 1.9, "Si109–O106": 1.96, "Al122–C124": 2.04}, "height_of_its_Al_above_the_undisturbed_layer's_highest_heavy_atom_Å": -0.9, "bonded_neighbours_Å": {"O106": "Si71 1.63, Si109 1.96, Al122 1.90", "Si109": "C114 1.87, C118 1.88, C110 1.89, O106 1.96", "Al122": "O106 1.90, C131 1.96, C138 1.98, C124 2.04", "C124": "H129 1.09, H128 1.11, C123 1.53, Al122 2.04"}, "bader_charges_e": {"O106": -1.73, "Si109": 2.87, "Al122": 2.41, "C124": -0.69}, "gap_eV": {"r²SCAN+rVV10": 3.89, "HSE06-D3(BJ)": 4.68}, "dipole_e_Å": -0.32}, {"state": "the products on the surface", "energy_eV": -1.05, "lengths_Å": {"Si109–C124": 1.89, "Al122–O106": 1.73, "Si109–O106": 4.29, "Al122–C124": 3.17}, "height_of_its_Al_above_the_undisturbed_layer's_highest_heavy_atom_Å": -0.9, "bonded_neighbours_Å": {"O106": "Si71 1.59, Al122 1.73", "Si109": "C114 1.87, C110 1.87, C118 1.87, C124 1.89", "Al122": "O106 1.73, C131 1.95, C138 1.96", "C124": "H129 1.10, H128 1.10, C123 1.53, Si109 1.89"}, "bader_charges_e": {"O106": -1.69, "Si109": 2.93, "Al122": 2.39, "C124": -0.66}, "gap_eV": {"r²SCAN+rVV10": 4.64, "HSE06-D3(BJ)": 5.47}, "dipole_e_Å": -0.02}, {"state": "the surface without what leaves", "energy_eV": -0.68, "lengths_Å": {"Al122–O106": 1.72}, "height_of_its_Al_above_the_undisturbed_layer's_highest_heavy_atom_Å": -1.6, "bonded_neighbours_Å": {"O106": "Si71 1.59, Al122 1.72", "Al122": "O106 1.72, C138 1.95, C131 1.95"}, "bader_charges_e": {"O106": -1.69, "Al122": 2.39}, "gap_eV": {"r²SCAN+rVV10": 4.6, "HSE06-D3(BJ)": 5.43}, "dipole_e_Å": -0.01}]}], "rates": {"celsius": [150, 250, 350], "gas_pressure_Pa": 10, "log10_collisions_with_a_site_per_second": [4.4, 4.3, 4.3], "the_whole_molecule": {"vibrations": "estimated", "entropy_of_adsorption_J_per_mol_K_at_250_C_and_1_bar": -209, "desorption": {"log10_prefactor_per_second_at_250_C": 19.0, "arrhenius_activation_energy_eV_at_250_C": {"r²SCAN+rVV10": 0.69, "optB88-vdW": 0.79, "HSE06-D3(BJ)": 0.69, "ωB97M-V": 0.78}, "log10_rate_constant_per_second": {"r²SCAN+rVV10": [10.7, 12.4, "at once"], "rev-vdW-DF2": [12.6, "at once", "at once"], "optB88-vdW": [9.6, 11.4, 12.6], "HSE06-D3(BJ)": [10.8, 12.4, "at once"], "ωB97M-V": [9.7, 11.5, 12.7], "spread": [3.0, null, null]}}, "log10_share_of_sites_taken_if_it_did_not_react": {"r²SCAN+rVV10": [-6.4, -8.0, -9.1], "rev-vdW-DF2": [-8.2, -9.5, -10.4], "optB88-vdW": [-5.2, -7.1, -8.3], "HSE06-D3(BJ)": [-6.4, -8.0, -9.1], "ωB97M-V": [-5.4, -7.2, -8.4], "spread": [3.0, 2.4, 2.1]}}, "reactions": [{"equation": "O–H* + AlEt₃ → O–AlEt₂* + C₂H₆"}, {"equation": "O–[C₃H₉Si]* + AlEt₃ → O–AlEt₂* + [C₃H₉Si]Et, where the inhibitor's group is in square brackets", "vibrations": "calculated and estimated", "over_its_transition_state_from_the_bound_molecule": {"log10_prefactor_per_second_at_250_C": 10.6, "log10_rate_constant_per_second": {"r²SCAN+rVV10": [-8.3, -4.7, -2.2], "rev-vdW-DF2": [-8.1, -4.5, -2.1], "optB88-vdW": [-8.4, -4.8, -2.3], "HSE06-D3(BJ)": [-8.7, -5.0, -2.5], "ωB97M-V": [-8.7, -5.0, -2.5], "spread": [0.6, 0.5, 0.4]}}, "log10_rate_per_site_per_second_if_it_were_the_only_reaction": {"r²SCAN+rVV10": [-14.7, -12.7, -11.3], "rev-vdW-DF2": [-16.3, -14.0, -12.5], "optB88-vdW": [-13.6, -11.8, -10.6], "HSE06-D3(BJ)": [-15.1, -13.0, -11.6], "ωB97M-V": [-14.0, -12.2, -10.9], "spread": [2.7, 2.2, 1.9]}}]}}, "run_times": ["annealing of the layer with the learned potential PET-MAD and D3(BJ) (121 atoms): 353 s on 16 vCPUs (AMD EPYC).", "search for the precursor's poses on the layer with the learned potential PET-MAD and D3(BJ) (143 atoms): 975 s on 16 vCPUs (AMD EPYC).", "search for the precursor's reaction in the layer with the learned potential PET-MAD and D3(BJ), 2 runs (143 atoms): 2,921 to 3,261 s each on 16 vCPUs (AMD EPYC).", "r²SCAN+rVV10 relaxation of a molecule in the DFT code, with the learned potential PET-MAD choosing the steps, 3 runs (8 to 22 atoms): 30 to 129 s each on 8 vCPUs (AMD EPYC, Intel Xeon).", "r²SCAN+rVV10 single point of a molecule in the DFT code, with a search for lower electronic states, 3 runs (8 to 22 atoms): 32 to 89 s each on 8 vCPUs (AMD EPYC, Intel Xeon).", "r²SCAN+rVV10 relaxation, with the learned potential PET-MAD choosing the steps, 11 runs (121 to 143 atoms): 27 to 107 s each on 16 vCPUs (AMD EPYC, Intel Xeon).", "anneals by molecular dynamics, and relaxations with a learned potential, and not DFT, 3 runs (143 atoms): 33 to 103 s each on one shared H100.", "r²SCAN+rVV10 single point, with a search for lower electronic states, 8 runs (121 to 143 atoms): 50 to 81 s each on 16 vCPUs (AMD EPYC, Intel Xeon).", "r²SCAN+rVV10 search for a saddle in the DFT code, with the learned potential PET-MAD choosing the steps, 3 runs (143 atoms): 75 to 107 s each on 16 vCPUs (AMD EPYC).", "rev-vdW-DF2 single point, with a search for lower electronic states (121 atoms): 69 s on 16 vCPUs (Intel Xeon).", "optB88-vdW single point, with a search for lower electronic states (121 atoms): 55 s on 16 vCPUs (AMD EPYC).", "HSE06-D3(BJ) single point, with a search for lower electronic states (121 atoms): 25 s on one H200.", "ωB97M-V single point, with a search for lower electronic states (121 atoms): 34 s on one H200.", "rev-vdW-DF2 single point of a molecule in the DFT code, with a search for lower electronic states, 3 runs (8 to 22 atoms): 21 to 37 s each on 8 vCPUs (AMD EPYC).", "optB88-vdW single point of a molecule in the DFT code, with a search for lower electronic states, 3 runs (8 to 22 atoms): 23 to 39 s each on 8 vCPUs (AMD EPYC).", "HSE06-D3(BJ) single point of a molecule in the DFT code, with a search for lower electronic states (22 atoms): 24 s on 16 vCPUs (AMD EPYC).", "ωB97M-V single point of a molecule in the DFT code, with a search for lower electronic states (22 atoms): 132 s on 16 vCPUs (Intel Xeon).", "HSE06-D3(BJ) single point of a molecule in the DFT code, with a search for lower electronic states, 2 runs (8 to 20 atoms): 26 to 53 s each on 8 vCPUs (AMD EPYC).", "ωB97M-V single point of a molecule in the DFT code, with a search for lower electronic states, 2 runs (8 to 20 atoms): 82 to 114 s each on 8 vCPUs (AMD EPYC, Intel Xeon).", "rev-vdW-DF2 single points on 7 structures in the DFT code, with a search for lower electronic states (143 atoms): 440 s on 16 vCPUs (Intel Xeon).", "optB88-vdW single points on 7 structures in the DFT code, with a search for lower electronic states (143 atoms): 801 s on 16 vCPUs (Intel Xeon).", "HSE06-D3(BJ) single points on 7 structures in the DFT code, with a search for lower electronic states (143 atoms): 2,058 s on 16 vCPUs (Intel Xeon).", "ωB97M-V single points on 7 structures in the DFT code, with a search for lower electronic states (143 atoms): 9,418 s on 16 vCPUs (Intel Xeon).", "r²SCAN+rVV10 force constants by finite differences in the DFT code, 7 runs (121 to 143 atoms): 146 to 1,590 s each on 16 vCPUs (AMD EPYC, Intel Xeon).", "r²SCAN+rVV10 force constants by finite differences in the DFT code (22 atoms): 3,558 s on 8 vCPUs (Intel Xeon)."]}